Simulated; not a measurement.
{"formula": "LiBaB9O15", "space_group": "R3c", "property": "electric field gradients and quadrupole couplings", "method": {"name": "r²SCAN", "program": "dft", "known_error": "In our tests on 74 crystals, 83 quadrupole couplings of various elements lay typically 10% from the measured ones, and within 25% four times in five, though small ones can be far off."}, "notes": ["The gradients are for atoms at rest. Vzz is the tensor's principal value of largest size. A coupling is the size of eQVzz/h, for the isotope's tabulated quadrupole moment Q (Stone, IAEA, INDC(NDS)-0833, 2021). A site's number counts its element's sites in the structure's order.", "The remaining notes are on the crystal's structure and ground state.", "The gap in r²SCAN is typically 20 to 30% too narrow, by our tests."], "structure": {"cell": {"a": 11.001, "c": 17.074}, "sites": [["Li", "6a", 0, 0, -0.0001], ["Ba", "6a", 0, 0, 0.2389], ["B", "18b", -0.0014, 0.43, 0.4831], ["B", "18b", 0.0656, 0.2684, 0.4222], ["B", "18b", 0.1296, 0.3984, 0.2111], ["O", "18b", 0.0168, 0.2682, 0.2053], ["O", "18b", 0.079, 0.3972, 0.4273], ["O", "18b", 0.1048, 0.5513, 0.0267], ["O", "18b", 0.1603, 0.4958, 0.1506], ["O", "18b", 0.2184, 0.4405, 0.2729]], "relaxed_in": "r²SCAN", "starting_structure": "a measured one from the Crystallography Open Database"}, "values": {"sites": {"Li": {"Vzz_1e21_V_per_m2": 0.3, "asymmetry": 0.0, "isotope": "7Li", "quadrupole_coupling_size_MHz": 0.289, "highest_NQR_line_MHz": 0.144}, "Ba": {"Vzz_1e21_V_per_m2": 9.12, "asymmetry": 0.0, "isotope": "137Ba", "quadrupole_coupling_size_MHz": 52.1, "highest_NQR_line_MHz": 26.0}, "B1": {"Vzz_1e21_V_per_m2": 0.154, "asymmetry": 0.63, "Vzz_axis": "at 36° to its shortest bond (to O)", "isotope": "11B", "quadrupole_coupling_size_MHz": 0.151, "highest_NQR_line_MHz": 0.08}, "B2": {"Vzz_1e21_V_per_m2": 2.59, "asymmetry": 0.35, "Vzz_axis": "at 87° to its shortest bond (to O)", "isotope": "11B", "quadrupole_coupling_size_MHz": 2.54, "highest_NQR_line_MHz": 1.3}, "B3": {"Vzz_1e21_V_per_m2": 2.58, "asymmetry": 0.36, "Vzz_axis": "at 87° to its shortest bond (to O)", "isotope": "11B", "quadrupole_coupling_size_MHz": 2.53, "highest_NQR_line_MHz": 1.29}, "O1": {"Vzz_1e21_V_per_m2": 8.14, "asymmetry": 0.47, "isotope": "17O", "quadrupole_coupling_size_MHz": 5.04, "highest_NQR_line_MHz": 1.45}, "O2": {"Vzz_1e21_V_per_m2": 8.21, "asymmetry": 0.48, "isotope": "17O", "quadrupole_coupling_size_MHz": 5.08, "highest_NQR_line_MHz": 1.46}, "O3": {"Vzz_1e21_V_per_m2": 8.35, "asymmetry": 0.68, "isotope": "17O", "quadrupole_coupling_size_MHz": 5.17, "highest_NQR_line_MHz": 1.44}, "O4": {"Vzz_1e21_V_per_m2": 7.62, "asymmetry": 0.11, "isotope": "17O", "quadrupole_coupling_size_MHz": 4.72, "highest_NQR_line_MHz": 1.41}, "O5": {"Vzz_1e21_V_per_m2": 8.16, "asymmetry": 0.64, "isotope": "17O", "quadrupole_coupling_size_MHz": 5.05, "highest_NQR_line_MHz": 1.42}}}, "ground_state": {"method": "r²SCAN", "program": "dft", "energy_above_hull_meV_per_atom": 0, "magnetic_order": "none"}, "notes_on_the_results": {"notes": ["By Löwdin's projections, B1's p orbital along the axis of Vzz holds 0.58 electrons, and the two across it 0.57 each on average; B2's p orbital along the axis of Vzz holds 0.50 electrons, and the two across it 0.61 each on average; B3's p orbital along the axis of Vzz holds 0.50 electrons, and the two across it 0.61 each on average. These counts move charge from anions to cations, so they compare only between sites with like neighbours, and to about 0.03 electron. In our tests an imbalance of under 0.2 electron followed the gradient poorly."]}, "run_times": {"this_property": ["r²SCAN single point with electric field gradients (52 atoms, 80 k-points): 17 s on 16 vCPUs (AMD EPYC).", "r²SCAN single point (52 atoms, 80 k-points): 29 s on 16 vCPUs (AMD EPYC).", "Together these used 12 vCPU-minutes."]}}